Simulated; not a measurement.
{"formula": "MgCd4Te5", "space_group": "I-4m2", "property": "electric field gradients and quadrupole couplings", "method": {"name": "r²SCAN+rVV10", "program": "dft", "known_error": "In our tests on 74 crystals, 83 quadrupole couplings of various elements lay typically 10% from the measured ones, and within 25% four times in five, though small ones can be far off."}, "notes": ["The gradients are for atoms at rest. Vzz is the tensor's principal value of largest size. A coupling is the size of eQVzz/h, for the isotope's tabulated quadrupole moment Q (Stone, IAEA, INDC(NDS)-0833, 2021). A site's number counts its element's sites in the structure's order.", "Spin–orbit coupling is left out, which can move the gradients at and beside Te. In our tests it moved some heavy elements' by next to nothing, and Bi's in Bi₂Se₃ by over half.", "The remaining notes are on the crystal's structure and ground state.", "The gap in r²SCAN+rVV10 is typically 20 to 30% too narrow, by our tests.", "With spin–orbit coupling a gap in r²SCAN+rVV10 is usually too narrow, so it needn't be nearer the real one than the gap without."], "caution": "Some of these results are doubtful; see the notes after them.", "structure": {"cell": {"a": 4.602, "c": 32.477}, "sites": [["Mg", "2a", 0, 0, 0], ["Cd", "4e", 0, 0, 0.1997], ["Cd", "4e", 0, 0, 0.4009], ["Te", "2c", 0, 0.5, 0.25], ["Te", "4f", 0, 0.5, 0.0484], ["Te", "4f", 0, 0.5, 0.6494]], "relaxed_in": "r²SCAN+rVV10", "starting_structure": "a calculated one, made by putting other elements into a structure from the Materials Project or the Crystallography Open Database and relaxing it with the learned potential PET-OMat"}, "values": {"sites": {"Mg": {"Vzz_1e21_V_per_m2": 0.143, "asymmetry": 0.0, "Vzz_axis": "along c", "isotope": "25Mg", "quadrupole_coupling_size_MHz": 0.69, "highest_NQR_line_MHz": 0.207}, "Cd1": {"Vzz_1e21_V_per_m2": -0.119, "asymmetry": 0.26}, "Cd2": {"Vzz_1e21_V_per_m2": 0.24, "asymmetry": 0.34}, "Te1": {"Vzz_1e21_V_per_m2": 0.24, "asymmetry": 0.0}, "Te2": {"Vzz_1e21_V_per_m2": -9.41, "asymmetry": 0.99}, "Te3": {"Vzz_1e21_V_per_m2": -0.164, "asymmetry": 0.97}}}, "ground_state": {"method": "r²SCAN+rVV10", "program": "dft", "energy_above_hull_meV_per_atom": 1, "magnetic_order": "none"}, "notes_on_the_results": {"notes": ["Where the asymmetry is near 1, Vzz's sign and axis say little."]}, "run_times": {"this_property": ["r²SCAN+rVV10 single point with electric field gradients (10 atoms, 128 k-points): 32 s on 4 vCPUs (AMD EPYC)."]}}